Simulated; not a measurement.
{"formula": "Y3P2Se", "space_group": "Immm", "property": "plasma frequency and Fermi velocity", "method": {"name": "r²SCAN", "program": "The DFT code and BoltzTraP2 26.3.1", "known_error": "In our tests on 28 metals, its plasma frequencies missed the measured ones by 13% in the median and were mostly too high, most of all in the magnets Fe and FeSn, at 1.7 and 2.6 times the measured."}, "notes": ["BoltzTraP2 interpolated the bands from 639 irreducible k-points. The sums over the Fermi surface are at 300 K, without spin–orbit coupling. The plasma frequency is Drude's, unscreened. All electrons are taken to have one mean free path λ, which isn't calculated. Correlations that make electrons heavier are left out."], "values": {"plasma_frequency_eV": 4.24, "rms_fermi_velocity_1e5_m_per_s": 7.93, "resistivity_times_mean_free_path_1e-16_ohm_m2": 22.2, "lowest_plasma_frequency_eV": 4.04, "highest_plasma_frequency_eV": 4.46, "resistivity_times_mean_free_path_along_best_axis_1e-16_ohm_m2": 20.8, "resistivity_times_mean_free_path_along_worst_axis_1e-16_ohm_m2": 24.3}, "structure": {"cell": {"a": 4.025, "b": 5.699, "c": 12.135}, "sites": [["Y", "2a", 0, 0, 0], ["Y", "4i", 0, 0, 0.3231], ["P", "4j", 0.5, 0, 0.1643], ["Se", "2d", 0.5, 0, 0.5]], "relaxed_in": "r²SCAN", "starting_structure": "a calculated one from the Open Quantum Materials Database"}, "ground_state": {"method": "r²SCAN", "program": "dft", "energy_above_hull_meV_per_atom": 0, "magnetic_order": "none"}, "notes_on_the_results": {"notes": ["The plasma frequency is 4.46 eV along b, 4.20 along c and 4.04 along a, with a root mean square of 4.24. On their own k-mesh, these sums have 0.25 states per eV and atom at the Fermi level.", "The resistivity times λ is 20.8 × 10⁻¹⁶ Ω m² along b, 21.8 along c and 24.3 along a, with a harmonic mean of 22.2."]}, "run_times": {"this_property": ["r²SCAN single point with band energies (6 atoms, 320 k-points, bands at 98 k-points): 12 s on 4 vCPUs (AMD EPYC).", "r²SCAN single point with band energies, 4 runs (6 atoms, 320 k-points): from 9 s (bands at 249 k-points) to 12 s (bands at 639 k-points) on 16 vCPUs (AMD EPYC), summing to 39 s.", "BoltzTraP2, band interpolation and Boltzmann transport, 3 runs (6 atoms, 3 bands): from 6 s (249 irreducible k-points) to 7 s (639 irreducible k-points) on 4 vCPUs (Intel Xeon), summing to 20 s.", "Together these used 13 vCPU-minutes."]}}